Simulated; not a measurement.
{"material": "Pmmn Cu₃Al(100) on Cmcm CaTi₂O₄(001)", "family": "joints between two conductors", "design": {"substrate": "CaTi2O4", "film": "Cu3Al", "fit": 1}, "method": "One abrupt interface between two stoichiometric slabs in vacuum, at 0 K, with the film strained to the substrate. Indices are on the axes of each space group's standard setting. Each crystal was relaxed beforehand in r²SCAN+rVV10 in VASP. The learned potential PET-MAD ranked its faces and endings, and with D3 chose the arrangement, and but for magnetic metals and some other magnets set the film's thinning and inner displacements and each slab's far face, which DFT holds as they are. r²SCAN+rVV10 in our DFT code (PAW, 480 eV, dipole correction) relaxed up to 6 Å on each side of the interface, and the same atoms of each slab alone, for up to three pairs of endings. The values are those of the pair with the highest work of separation less the cost of its two cuts, which is the potential's less what the bare slabs gain in DFT.", "check_against_measurements": {"summary": "The works were compared with published values for 30 pairs. The 6 pairs of solid elements, whose values rest on estimated surface energies, were 0.27 J/m² off (root mean square), but the 24 of a metal on a carbide, nitride or boride, mostly measured as liquid drops and then raised by 28% (the median by which the solid metals' calculated surface energies exceed their liquids' measured surface tensions), were 1.3 J/m² too high on average, and their differences hardly beat predicting none (1.15 against 1.26 J/m²). The work functions of 41 faces, nearly all of elements, were 0.31 eV off, and 0.11 eV too low on average. Works between other compounds, and the distance, are unchecked. About a fifth of the library was added after this comparison: most of its magnets, ordered alloys and semimetals, every crystal of over 24 atoms, and those with Pr, Nd or a noble gas.", "properties": {"work of separation": {"bar": "missed, with an error in a change of 1.18 J/m², against a bar of 0.45 and 1.44 for predicting no change", "least_change_taken_as_resolved": "1.45 J/m²"}, "contact potential": {"bar": "missed, with an error in a change of 0.41 eV, against a bar of 0.30 and 0.82 for predicting no change", "least_change_taken_as_resolved": "0.45 eV"}}}, "warnings": ["Nothing tests how far the two crystals would react in time, or whether this interface could be grown. Other faces, endings or oxygen contents can give very different values."], "substrate": {"formula": "CaTi2O4", "space_group": "Cmcm", "lattice_lengths_A": [3.07, 9.7, 10.027], "face": "(001)", "cells_in_the_ending": 1, "outer_planes_before_relaxing": "CaO, O at 1.4 Å, Ti at 1.9 Å, O at 2.5 Å", "on_the_relaxed_bare_face": "each element's outermost atom lies at a depth of 0.0 Å for Ca, 0.1 Å for O and 1.7 Å for Ti", "bare_work_function_eV": 2.68}, "film": {"formula": "Cu3Al", "space_group": "Pmmn", "lattice_lengths_A": [4.175, 5.096, 4.498], "face": "(100)", "cells_in_the_ending": 1, "outer_planes_before_relaxing": "Cu₃Al, Cu₃Al at 2.1 Å", "on_the_relaxed_bare_face": "each element's outermost atom lies at a depth of 0.0 Å for Al and 0.1 Å for Cu", "note": "The lattice lengths are the unstrained crystal's, and the bare levels the strained film's.", "bare_work_function_eV": 4.94}, "fit": "2 cells of Cu₃Al(100) on 3 of CaTi₂O₄(001), with [011] along [310], in 44.7 Å² and 111 atoms; the film is strained by +2.4% and −4.8% in the plane and +0.5% along its normal", "values": {"work_of_separation_J_per_m2": 1.8, "shortest_distance_across_A": 2.84, "contact_potential_eV": 2.26}, "standard_errors": {}, "definitions": {"work_of_separation_J_per_m2": "The energy to part the interface into two relaxed slabs, with the film still strained.", "shortest_distance_across_A": "The shortest distance between an atom of the substrate and one of the film.", "contact_potential_eV": "The film's work function less the substrate's, on the bare faces that join."}, "search": ["the learned potential PET-MAD, with D3's dispersion, relaxed 32 placings of 2 pairs of endings, and has a work of separation of 1.86 J/m² for this one", "CaTi₂O₄ ends, before relaxing and in one cell of its face, in CaO, O at 1.4 Å, Ti at 1.9 Å, O at 2.5 Å", "Cu₃Al ends, before relaxing and in one cell of its face, in Cu₃Al, Cu₃Al at 2.1 Å"], "other_endings": ["in the same DFT with CaTi₂O₄ ending in O, Ti at 0.4 Å, O at 1.1 Å, Ti at 1.7 Å, which ranks 0.06 J/m² behind: contact potential +2.08 eV and work of separation 1.76 J/m², with a bare work function of 2.86 eV for CaTi₂O₄ and Al–O nearest across (its joined cell's furthest atom, of Al, moved 0.40 Å)"], "bonding": "shortest distance across 2.84 Å (Cu–Ca, the film's atom first); contacts within 1.17 times their covalent radii and 0.7 Å of both atoms' shortest: Cu–Ca 15.7 per nm² at 2.84–3.15 Å", "structure": {"cell_A": [[4.605, 4.85, 0.0], [-4.605, 4.85, 0.0], [0.0, 0.0, 40.32]], "symbols": "O Ti O Ti O Ca O O Ti O Ti O Ca O O Ti O Ti O Ca O O Ti O Ti O Ca O O Ti O Ti O Ca O O Ti O Ti O Ca O O Ti O Ti O Ca O O Ti O Ti O Ca O O Ti O Ti O Ca O Cu Cu Cu Al Cu Cu Cu Al Cu Cu Cu Al Cu Cu Cu Al Cu Cu Cu Al Cu Cu Cu Al Cu Cu Cu Al Cu Cu Cu Al Cu Cu Cu Al Cu Cu Cu Al Cu Cu Cu Al Cu Cu Cu Al", "substrate_atoms": 63, "positions_from_the_learned_potential_A": [[1.53, 7.36, 6.69], [-0.0, 6.23, 7.27], [-1.54, 4.95, 7.77], [-3.07, 3.7, 8.31], [-0.0, 7.14, 8.88], [1.54, 5.99, 10.26], [-3.07, 4.26, 10.22], [0.0, 7.11, 11.65], [-3.07, 3.65, 12.08], [-1.54, 4.85, 12.72], [0.0, 6.05, 13.36], [1.54, 7.44, 13.79], [-0.0, 8.53, 15.23], [0.0, 5.44, 15.23], [1.54, 7.39, 16.63], [0.0, 6.06, 17.07], [-1.53, 4.79, 17.58], [-3.06, 3.63, 18.4], [0.01, 7.08, 18.82], [1.54, 5.95, 20.37], [-3.05, 4.41, 19.98], [-1.54, 7.36, 6.69], [-3.07, 6.23, 7.27], [-0.0, 0.1, 7.77], [3.07, 3.7, 8.31], [1.53, 2.29, 8.88], [-1.53, 5.99, 10.26], [3.07, 4.26, 10.22], [1.54, 2.26, 11.65], [3.07, 3.65, 12.08], [0.0, 0.0, 12.72], [-3.07, 6.05, 13.36], [-1.54, 7.44, 13.79], [1.54, 3.68, 15.23], [-3.07, 5.44, 15.23], [-1.54, 7.39, 16.63], [-3.07, 6.06, 17.07], [0.0, 9.65, 17.6], [3.08, 3.63, 18.39], [1.53, 2.23, 18.82], [-1.53, 6.01, 20.37], [3.07, 4.35, 20.0], [-0.0, 2.51, 6.69], [3.07, 6.23, 7.27], [1.53, 4.95, 7.77], [0.0, 3.7, 8.31], [-1.54, 2.29, 8.88], [0.0, 1.14, 10.26], [-0.0, 4.26, 10.22], [-1.54, 2.26, 11.65], [0.0, 3.65, 12.08], [1.54, 4.85, 12.72], [3.07, 6.05, 13.36], [0.0, 2.59, 13.79], [-1.54, 3.68, 15.23], [3.07, 5.44, 15.23], [-0.0, 2.54, 16.63], [3.07, 6.06, 17.07], [1.54, 4.8, 17.6], [0.0, 3.63, 18.4], [-1.53, 2.22, 18.82], [-0.01, 1.09, 20.36], [-0.02, 4.41, 19.97], [-0.14, 8.59, 33.52], [2.16, 2.53, 33.51], [-2.44, 4.95, 33.52], [-0.14, 1.32, 33.63], [-1.55, 6.17, 31.43], [0.74, 2.53, 31.44], [-3.86, 4.96, 31.44], [-1.56, 3.74, 31.44], [-0.12, 8.59, 29.35], [2.17, 2.53, 29.36], [-2.43, 4.95, 29.36], [-0.12, 1.32, 29.36], [-1.56, 6.17, 27.29], [0.75, 2.53, 27.27], [-3.86, 4.96, 27.27], [-1.56, 3.74, 27.27], [-0.14, 8.59, 25.16], [2.17, 2.54, 25.19], [-2.43, 4.95, 25.21], [-0.12, 1.33, 25.18], [-1.53, 6.18, 23.18], [0.8, 2.52, 23.04], [-3.82, 4.96, 23.12], [-1.54, 3.72, 23.02], [-0.14, 3.74, 33.52], [2.16, 7.38, 33.51], [2.17, 4.95, 33.52], [-0.14, 6.17, 33.63], [3.05, 6.17, 31.43], [0.74, 7.38, 31.44], [0.75, 4.96, 31.44], [3.05, 3.74, 31.44], [-0.12, 3.74, 29.35], [2.17, 7.38, 29.36], [2.17, 4.95, 29.36], [-0.12, 6.17, 29.36], [3.04, 6.17, 27.27], [0.75, 7.38, 27.27], [0.75, 4.95, 27.27], [3.04, 3.74, 27.27], [-0.13, 3.74, 25.18], [2.16, 7.39, 25.18], [2.18, 4.95, 25.18], [-0.11, 6.17, 25.22], [3.07, 6.17, 23.08], [0.74, 7.36, 23.04], [0.75, 4.96, 23.12], [3.06, 3.75, 22.94]], "relaxed_positions_A": [[1.53, 7.36, 6.69], [-0.0, 6.23, 7.27], [-1.54, 4.95, 7.77], [-3.07, 3.7, 8.31], [-0.0, 7.14, 8.88], [1.54, 5.99, 10.26], [-3.07, 4.26, 10.22], [0.0, 7.11, 11.65], [-3.07, 3.65, 12.08], [-1.54, 4.85, 12.72], [0.0, 6.05, 13.36], [1.54, 7.44, 13.79], [0.0, 8.53, 15.23], [0.0, 5.44, 15.23], [1.54, 7.39, 16.63], [0.0, 6.06, 17.07], [-1.53, 4.78, 17.57], [-3.07, 3.64, 18.4], [0.01, 7.1, 18.82], [1.54, 5.99, 20.39], [-3.06, 4.44, 19.97], [-1.54, 7.36, 6.69], [-3.07, 6.23, 7.27], [-0.0, 0.1, 7.77], [3.07, 3.7, 8.31], [1.53, 2.29, 8.88], [-1.53, 5.99, 10.26], [3.07, 4.26, 10.22], [1.54, 2.26, 11.65], [3.07, 3.65, 12.08], [0.0, 0.0, 12.72], [-3.07, 6.05, 13.36], [-1.54, 7.44, 13.79], [1.54, 3.68, 15.23], [-3.07, 5.44, 15.23], [-1.53, 7.39, 16.64], [-3.07, 6.06, 17.07], [0.0, 9.63, 17.57], [3.07, 3.65, 18.38], [1.53, 2.25, 18.82], [-1.53, 6.03, 20.35], [3.07, 4.4, 19.99], [-0.0, 2.51, 6.69], [3.07, 6.23, 7.27], [1.53, 4.95, 7.77], [0.0, 3.7, 8.31], [-1.54, 2.29, 8.88], [0.0, 1.14, 10.26], [-0.0, 4.26, 10.22], [-1.54, 2.26, 11.65], [0.0, 3.65, 12.08], [1.54, 4.85, 12.72], [3.07, 6.05, 13.36], [0.0, 2.59, 13.79], [-1.54, 3.68, 15.23], [3.07, 5.44, 15.23], [-0.0, 2.54, 16.63], [3.07, 6.06, 17.07], [1.53, 4.78, 17.57], [-0.0, 3.64, 18.4], [-1.54, 2.24, 18.83], [-0.0, 1.15, 20.4], [-0.01, 4.43, 19.97], [-0.12, 8.59, 33.59], [2.18, 2.53, 33.59], [-2.43, 4.95, 33.59], [-0.13, 1.32, 33.7], [-1.54, 6.17, 31.5], [0.76, 2.53, 31.51], [-3.84, 4.96, 31.51], [-1.55, 3.74, 31.51], [-0.11, 8.59, 29.42], [2.19, 2.53, 29.43], [-2.42, 4.95, 29.43], [-0.11, 1.32, 29.43], [-1.56, 6.17, 27.35], [0.76, 2.52, 27.34], [-3.84, 4.96, 27.33], [-1.54, 3.74, 27.33], [-0.14, 8.59, 25.22], [2.17, 2.54, 25.25], [-2.43, 4.95, 25.25], [-0.13, 1.32, 25.23], [-1.55, 6.17, 23.19], [0.78, 2.51, 23.12], [-3.83, 4.96, 23.17], [-1.55, 3.73, 23.07], [-0.12, 3.74, 33.59], [2.18, 7.38, 33.59], [2.18, 4.95, 33.59], [-0.13, 6.17, 33.7], [3.07, 6.17, 31.5], [0.76, 7.38, 31.51], [0.76, 4.96, 31.51], [3.06, 3.74, 31.51], [-0.11, 3.74, 29.42], [2.19, 7.38, 29.43], [2.19, 4.95, 29.43], [-0.11, 6.17, 29.43], [3.05, 6.17, 27.34], [0.77, 7.38, 27.34], [0.77, 4.96, 27.33], [3.07, 3.74, 27.33], [-0.13, 3.74, 25.24], [2.16, 7.39, 25.23], [2.18, 4.95, 25.23], [-0.12, 6.17, 25.26], [3.05, 6.17, 23.12], [0.74, 7.36, 23.11], [0.75, 4.96, 23.17], [3.06, 3.75, 23.0]], "largest_force_eV_per_A": 0.017}, "run_times": ["structure search with the learned potential PET-MAD and D3 (111 atoms): 137 s on 16 vCPUs (Intel Xeon).", "r²SCAN+rVV10 relaxation of a slab in our DFT code, 3 runs (63 to 111 atoms): 350 to 1,550 s each on 16 vCPUs (AMD EPYC).", "r²SCAN+rVV10 single point of a slab in our DFT code, 3 runs (63 to 111 atoms): 137 to 1,221 s each on 16 vCPUs (AMD EPYC, Intel Xeon).", "r²SCAN+rVV10 relaxation of a slab in our DFT code, 2 runs (48 to 111 atoms): 99 to 351 s each on 16 vCPUs (AMD EPYC, Intel Xeon).", "r²SCAN+rVV10 single point of a slab in our DFT code, 2 runs (48 to 111 atoms): 66 to 655 s each on 16 vCPUs (AMD EPYC, Intel Xeon)."]}